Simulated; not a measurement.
{"formula": "YbMn2As2", "space_group": "P-3m1", "property": "optical response and colour of a metal", "method": {"name": "r²SCAN", "program": "dft", "known_error": "In our tests on 21 metals, its reflectance near 633 nm missed the measured one by 4 percentage points in the median, but by 19 to 28 in copper, TiN and AuAl₂, and in an earlier test by 38 in VN."}, "notes": ["The spectrum is that of independent particles, without local fields or spin–orbit coupling. The free electrons' damping isn't calculated, but taken as 0.1 eV. The transitions between bands are smeared by 0.1 eV, and their lifetimes, which would smooth peaks and dips, are left out.", "A reflectance is a flat surface's at normal incidence, and the colour is that of its mirror reflection in daylight. They and ε are means over polarisations. The film is free-standing and has that mean ε, and the sunlight is AM1.5G. The sphere is far smaller than the wavelength, and a value for a range is a mean over photon energy.", "These are the figures of the magnetic order that is given, and can change much with that order. The plasma energy and colour can be far off if the moments are false. Correlation, which makes the electrons of a narrow f band heavier, is left out, so the real plasma energies are probably lower. r²SCAN misplaces the f levels of Yb, so the transitions from or to them are unreliable.", "The remaining notes are on the crystal's structure and ground state.", "r²SCAN binds trivalent Yb too weakly, by about 0.6 eV for each Yb atom beyond its usual error, and divalent YbCl₂ by 0.4, in our tests against measurement.", "r²SCAN can give a metal moments that are too large, or that the real one lacks, and can choose the wrong order.", "r²SCAN's large moments on Mn made several metals' volumes over 5% too large in our tests."], "caution": "Some of these results are doubtful; see the notes after them.", "structure": {"cell": {"a": 4.192, "c": 6.803}, "sites": [["Yb", "1a", 0, 0, 0], ["Mn", "2d", "1/3", "2/3", 0.3773], ["As", "2d", "1/3", "2/3", 0.748]], "relaxed_in": "r²SCAN", "starting_structure": "a measured one from the Crystallography Open Database"}, "values": {"unscreened_plasma_energy_of_free_electrons_eV": null, "polarisation_of_plasmon_and_onset": "none, as they are those of the mean ε", "lowest_plasmon_eV": null, "interband_onset_eV": null, "reflectance_percent": {"450 nm": 37, "550 nm": 37, "633 nm": 34, "650 nm": 34}, "permittivity_at_633_nm": {"ε1": 11, "ε2": 6.7}, "interband_ε2": {"0.5 eV": 14, "0.75 eV": 11, "1 eV": 6.5, "1.25 eV": 5.9, "1.5 eV": 6.0, "2 eV": 6.8, "3 eV": 9.6, "5 eV": 8.7}, "colour_CIELAB": {"L*": 67, "a*": -2, "b*": 0, "C*": 2}, "sunlight_absorbed_by_an_opaque_piece_percent": 65, "daylight_through_a_10_nm_film_percent": 39, "width_of_hyperbolic_range_eV": 0.0, "absorption_of_a_small_sphere_in_water_um2_per_um3": {"400 to 700 nm": 8.8, "700 to 1350 nm": 3.6}, "mean_interband_ε2_from_800_to_2500_nm": 8.3}, "ground_state": {"method": "r²SCAN", "program": "dft", "energy_above_hull_meV_per_atom": 0, "magnetic_order": "antiferromagnetic"}, "notes_on_the_results": {"notes": ["In this method it is a semimetal, whose few free carriers depend on how the Fermi level is smeared. Their plasma energy comes out about 0.7 eV (0.7 across c and 0.6 along c), which is too rough to count as a value, and the plasmon gets none either.", "Up to 8 eV, the mean ε₂ of the transitions between bands has local peaks of 15 at 0.6 eV and 12 at 3.3 eV. It is already over 1 at 0.3 eV, the lowest energy that is looked at, so no onset is given.", "At 633 nm, depending on the polarisation, it reflects 32% across c and 38% along c, a contrast of 6 points.", "The absorption of a small sphere of it in water has no strong, clear peak between 0.5 and 5 eV, but rises to 48 μm² per μm³ by 5 eV. The sphere's plasmon needs ε₁ near −3.5 and a small ε₂.", "From 6.40 eV to 6.61 eV, ε₁ is negative for one polarisation and positive for another, and that is the widest of several such stretches. But to count as hyperbolic it has to be larger in size than ε₂ in both, and no such range is 0.05 eV wide. Within that stretch it comes nearest at 6.50 eV, where ε is 0.23 + 6.8i across c and −0.24 + 7.3i along c.", "The remaining notes are on the crystal's structure and ground state.", "r²SCAN puts ytterbium's filled 4f states too high, which often closes a gap. In that functional the crystal's electrons nearly fill whole bands, so the real one may well be a semiconductor.", "Spin–orbit coupling takes the ground state's density of states at the Fermi level from 0.16 to 0.91 per eV per atom. So large a change may come from a sharp peak, and is then unreliable."]}, "run_times": {"this_property": ["r²SCAN single point with independent-particle optics (5 atoms, 972 k-points, 46 empty bands, spin-polarised): 31 min on 4 vCPUs (AMD EPYC)."]}}